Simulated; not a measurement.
{"formula": "MgPtCuZn", "space_group": "F-43m", "property": "relaxed structure and formation energy", "method": {"name": "r²SCAN", "program": "our DFT code", "known_error": "On alloys and other crystals with few anions or none in our tests, it missed measured formation enthalpies by 0.05 eV per atom and volumes by 1.5% on average. Its competing phases and elements may have used any of our builds. Put on one zero, their energies agreed within 0.13 meV per atom in nine of ten, but about one magnetic run in fifty ended in another state."}, "notes": ["A learned potential took the relaxation's first steps, and DFT finished it. No distortion of lower symmetry was looked for, except any that an order of spins or orbitals brings, so the crystal may be unstable against one.", "The values with spin–orbit coupling rest on a further run, with no atom moved. All the others leave it out. In our tests on six compounds, our DFT code and VASP differed by 0.01 eV per atom on average in the coupling's effect on the formation energy.", "The hull is built from a list of measured and predicted phases of these elements, in the same method. Most of those were relaxed by a learned potential and then loosely by DFT, which in a few left the potential's cell as it was.", "In our tests the cohesive energies of 22 transition metals missed by 0.4 eV per atom on average, and a compound carries its elements' errors in proportion.", "The states at the Fermi level are averaged over about 0.1 eV.", "The formation energy is relative to hcp Mg, fcc Pt, fcc Cu and hcp Zn.", "Our list of phases has no other structure of this formula, so none was compared."], "values": {"formation_energy_eV_per_atom": -0.458, "energy_above_hull_meV_per_atom": 61, "cohesive_energy_eV_per_atom": 3.65, "band_gap_eV": 0.0, "states_at_fermi_level_per_eV_per_atom": 0.3, "unenhanced_sommerfeld_coefficient_mJ_per_K2_per_mol_of_atoms": 0.71, "density_g_per_cm3": 10.14, "volume_Å3_per_atom": 14.26, "magnetic_order": "none", "formation_energy_with_spin_orbit_eV_per_atom": -0.438, "band_gap_with_spin_orbit_eV": 0.0, "states_at_fermi_level_with_spin_orbit_per_eV_per_atom": 0.3, "dimensions_of_bonding": 3, "is_polar": false, "nearest_neighbours_Å": {"Mg–Cu": 2.65, "Mg–Pt": 2.65, "Pt–Zn": 2.65}, "neighbours": {"Mg": "4 Pt at 2.65 Å, 4 Cu at 2.65 Å and 6 Zn at 3.05 Å", "Pt": "4 Zn at 2.65 Å, 4 Mg at 2.65 Å and 6 Cu at 3.05 Å", "Cu": "4 Mg at 2.65 Å, 4 Zn at 2.65 Å and 6 Pt at 3.05 Å", "Zn": "4 Pt at 2.65 Å, 4 Cu at 2.65 Å and 6 Mg at 3.05 Å"}, "lowest_mixture_of_other_formulas": [{"formula": "Mg2Pt2Zn", "space_group": "Immm", "share_of_atoms": 0.417, "formation_energy_eV_per_atom": -0.775, "structure_is_from": "Alexandria"}, {"formula": "Cu3Zn", "space_group": "Pm-3m", "share_of_atoms": 0.333, "formation_energy_eV_per_atom": -0.076, "structure_is_by_analogy": true}, {"formula": "MgPtZn", "space_group": "Imma", "share_of_atoms": 0.25, "formation_energy_eV_per_atom": -0.683, "structure_is_by_analogy": true}], "energy_above_that_mixture_meV_per_atom": 61}, "structure": {"cell": {"a": 6.11}, "sites": [["Mg", "4a", 0, 0, 0], ["Pt", "4c", 0.25, 0.25, 0.25], ["Cu", "4d", 0.75, 0.75, 0.75], ["Zn", "4b", 0.5, 0.5, 0.5]], "relaxed_in": "r²SCAN", "before_relaxation": {"source": "a calculated one from the Open Quantum Materials Database", "space_group": "F-43m", "cell": {"a": 6.166}, "sites": [["Mg", "4a", 0, 0, 0], ["Pt", "4c", 0.25, 0.25, 0.25], ["Cu", "4d", 0.75, 0.75, 0.75], ["Zn", "4b", 0.5, 0.5, 0.5]]}}, "notes_on_the_results": {"notes": ["No lower state came from starting with parallel spins."]}, "run_times": {"relaxation_and_ground_state": ["The learned potential PET-MAD, first guess at the structure, which DFT may not use (4 atoms): 10 s on 4 vCPUs (Intel Xeon).", "Our DFT code, r²SCAN single point, 4 runs (4 atoms): from 7 s (8×8×8 k-mesh, light settings) to 11 s (8×8×8 k-mesh, spin-polarised, light settings) on 4 vCPUs (Intel Xeon), summing to 35 s.", "Our DFT code, r²SCAN relaxation, 2 runs (4 atoms): 9 s (9×9×9 k-mesh, 4 steps) and 29 s (16×16×16 k-mesh, 5 steps) on 4 vCPUs (Intel Xeon).", "Our DFT code, r²SCAN single point with band energies (4 atoms, 9×9×9 k-mesh, bands at 132 k-points): 7 s on 4 vCPUs (AMD EPYC).", "Our DFT code, r²SCAN single point with density of states (4 atoms, 13×13×13 k-mesh): 23 s on 4 vCPUs (Intel Xeon).", "Our DFT code, r²SCAN+SOC single point with density of states (4 atoms, 13×13×13 k-mesh): 8 s on 16 vCPUs (AMD EPYC).", "Together these used 9.7 vCPU-minutes."]}}